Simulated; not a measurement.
{"formula": "Na6BaHg2", "space_group": "P4/mmm", "property": "Bader charges", "method": {"name": "r²SCAN, with Bader's analysis of the density", "program": "our DFT code", "known_error": "In our tests on over 100 crystals, our DFT code's and VASP's mean charges of an element differed by 0.01 e in the median, and by about 0.3 e at most, in perchlorates, where our DFT code's match a calculation with all the electrons."}, "notes": ["Sites are numbered by element in the order of the structure's list, and are given only where an element's atoms differ by 0.05 e or more.", "A Bader charge is not an oxidation state: in a salt it's usually smaller, and in an alloy it also counts how the atoms share the space.", "Our own script averages the atoms' charges, and gives any maximum of the density on a bond between two like atoms of a non-metal or metalloid to those atoms.", "Electrons between the atoms, as in an electride, count as an atom's unless the density has a maximum there.", "The values leave out spin–orbit coupling."], "structure": {"cell": {"a": 4.854, "c": 13.052}, "sites": [["Na", "1a", 0, 0, 0], ["Na", "1c", 0.5, 0.5, 0], ["Na", "4i", 0, 0.5, 0.2294], ["Ba", "1b", 0, 0, 0.5], ["Hg", "2h", 0.5, 0.5, 0.3852]], "relaxed_in": "r²SCAN", "starting_structure": "a calculated one from the Alexandria database"}, "values": {"mean_charges_e": {"Na": 0.28, "Ba": 1.22, "Hg": -1.46}, "charges_of_unlike_sites_e": {"Na1": -0.35, "Na2": -0.33, "Na3": 0.59}, "mean_basin_volumes_Å3": {"Na": 26.5, "Ba": 34.6, "Hg": 56.8}}, "ground_state": {"method": "r²SCAN", "program": "our DFT code", "energy_above_hull_meV_per_atom": 19, "magnetic_order": "none"}, "run_times": {"this_property": ["Our DFT code, r²SCAN single point with Bader charges (9 atoms, 300 k-points): 29 s on 4 vCPUs (Intel Xeon)."]}}